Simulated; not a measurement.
{"formula": "NiRh2B2", "space_group": "C2/c", "property": "orbital make-up of the electronic states", "method": {"name": "r²SCAN, with Löwdin's projections of the states", "program": "our DFT code", "known_error": "In our tests on 61 crystals, our DFT code and VASP agreed within 0.05 eV on a centre and 1 point on a share nine times in ten, but another choice of orbitals often changes a share by 10 to 60% of itself, and typically moves a centre by 0.1 eV, or by 0.3 for an early metal's d and 0.7 for a metal's p."}, "notes": ["Our DFT code projects the states on free atoms' orbitals, made orthogonal by Löwdin's method, and our own script averages over energy, so counts and shares are approximate.", "A shell's centre is the mean energy of the middle 80% of its filled states, over all its element's atoms, and its marks are the means around their 10% and 90% points. Its count includes its share of the bonds, so a formally empty shell has one too.", "Energies are from the Fermi level, and states are counted down to −12 eV, or −17 for B 2p. A shell may have gaps between its marks, so its centre is a mean and needn't be a level. Weight in a distant band can pull a mark far out, and the centre too.", "Densities of states are of both spins, and are converged to about 5%, except beside narrow peaks and in dips. Those at the Fermi level are averaged over about 0.1 eV, so beside a steep edge they take in its tail.", "The rest of the states lies in shells that aren't named, such as most elements' outer s, or in no orbital, as between the atoms. Most metals' empty p shells aren't projected on, so their neighbours' counts and shares take in part of that weight."], "structure": {"cell": {"a": 7.879, "b": 4.836, "c": 5.42, "beta": 104.75}, "sites": [["Ni", "4e", 0, 0.073, 0.25], ["Rh", "8f", 0.157, 0.3879, 0.6519], ["B", "8f", 0.1383, 0.1995, 0.0033]], "relaxed_in": "r²SCAN", "starting_structure": "a calculated one from the Alexandria database"}, "values": {"filled_shells": {"Ni 3d": {"electrons_per_atom": 8.8, "centre_eV": -2.41, "lower_mark_eV": -4.9, "upper_mark_eV": -0.7}, "Rh 4d": {"electrons_per_atom": 8.2, "centre_eV": -3.04, "lower_mark_eV": -6.2, "upper_mark_eV": -0.6}, "B 2p": {"electrons_per_atom": 2.5, "centre_eV": -5.14, "lower_mark_eV": -8.5, "upper_mark_eV": -2.1}}, "states_at_the_fermi_level_per_eV_per_atom": 0.54, "mean_states_per_eV_per_atom_in_ranges_from_the_fermi_level": {"−1.5 to 0 eV": 1.02, "−0.3 to 0 eV": 0.68, "0 to 0.3 eV": 0.4, "0 to 1.5 eV": 0.29}, "shares_at_the_fermi_level_percent": {"Rh 4d": 62, "Ni 3d": 21, "B 2p": 11, "the rest": 6}, "states_at_the_fermi_level_per_eV_per_atom_of_its_element": {"Ni 3d": 0.57, "Rh 4d": 0.82, "B 2p": 0.15}}, "ground_state": {"method": "r²SCAN", "program": "our DFT code", "energy_above_hull_meV_per_atom": 58, "magnetic_order": "none"}, "notes_on_the_results": {"notes": ["Within 1.5 eV of the Fermi level the density of states, per eV and atom and averaged over about 0.1 eV, is highest (1.36) at −1.00 eV. Within 1.5 eV of the Fermi level it is lowest (0.19) at +0.80 eV."]}, "run_times": {"this_property": ["Our DFT code, r²SCAN single point with density of states (10 atoms, 567 k-points, 3,328-point k-mesh for the density of states): 33 s on 16 vCPUs (AMD EPYC)."]}}